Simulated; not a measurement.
{"formula": "Hf5Sb3", "space_group": "Pnma", "property": "relaxed structure and formation energy", "method": {"name": "r²SCAN", "program": "dft", "known_error": "On compounds other than oxides and halides in our tests, it missed measured formation enthalpies by 0.06 eV per atom and volumes by 1.6% on average. Its competing phases and elements may have used any of our builds. Put on one zero, their energies agreed within 0.13 meV per atom in nine of ten, but about one magnetic run in fifty ended in another state."}, "notes": ["A learned potential took the relaxation's first steps, and DFT finished it. No distortion of lower symmetry was looked for, except any that an order of spins or orbitals brings, so the crystal may be unstable against one.", "The values with spin–orbit coupling rest on a further run, with no atom moved. All the others leave it out.", "The hull is built from a list of measured and predicted phases of these elements, in the same method. Most of those were relaxed by a learned potential and then loosely by DFT, which in a few left the potential's cell as it was.", "In our tests the cohesive energies of 22 transition metals missed by 0.4 eV per atom on average, and a compound carries its elements' errors in proportion.", "The states at the Fermi level are averaged over about 0.1 eV.", "A label such as Hf1 counts that element's sites, in the structure's order.", "The formation energy is relative to hcp Hf and rhombohedral Sb.", "A real form can lie above another if it is made at high pressure or temperature. DFT can also misrank two forms, as r²SCAN puts rutile above anatase, and hcp Co above bcc."], "values": {"formation_energy_eV_per_atom": -0.537, "energy_above_hull_meV_per_atom": 20, "cohesive_energy_eV_per_atom": 5.47, "band_gap_eV": 0.0, "states_at_fermi_level_per_eV_per_atom": 0.63, "unenhanced_sommerfeld_coefficient_mJ_per_K2_per_mol_of_atoms": 1.48, "density_g_per_cm3": 11.92, "volume_Å3_per_atom": 21.9, "magnetic_order": "none", "formation_energy_with_spin_orbit_eV_per_atom": -0.542, "band_gap_with_spin_orbit_eV": 0.0, "states_at_fermi_level_with_spin_orbit_per_eV_per_atom": 0.63, "dimensions_of_bonding": 3, "is_polar": false, "nearest_neighbours_Å": {"Hf–Sb": 2.81}, "neighbours": {"Hf1": "5 Sb (3 at 2.93 and 2 at 2.97 Å) and 8 Hf at 3.08 to 3.48 Å", "Hf2": "6 Sb at 2.81 to 3.23 Å and 8 Hf at 3.12 to 3.75 Å", "Hf3": "5 Sb (1 at 2.83, 2 at 2.90 and 2 at 3.04 Å) and 8 Hf at 3.19 to 3.79 Å", "Hf4": "5 Sb at 2.84 to 3.10 Å and 8 Hf at 3.08 to 3.63 Å", "Sb1": "8 Hf at 2.81 to 3.00 Å [triangular dodecahedron]", "Sb2": "9 Hf at 2.88 to 3.23 Å"}, "shortest_distances_of_other_pairs_Å": {"Sb–Sb": 3.78}, "lowest_mixture_of_other_formulas": [{"formula": "Hf2Sb", "space_group": "Pnnm", "share_of_atoms": 0.75, "formation_energy_eV_per_atom": -0.524, "structure_is_by_analogy": true}, {"formula": "HfSb", "space_group": "Cmcm", "share_of_atoms": 0.25, "formation_energy_eV_per_atom": -0.624, "structure_is_from": "the Materials Project"}], "energy_above_that_mixture_meV_per_atom": 13}, "structure": {"cell": {"a": 7.416, "b": 8.773, "c": 10.772}, "sites": [["Hf", "4c", 0.028, 0.25, 0.0113], ["Hf", "4c", 0.1956, 0.25, 0.2765], ["Hf", "4c", 0.363, 0.25, 0.7853], ["Hf", "8d", 0.1977, 0.0569, 0.5621], ["Sb", "4c", 0.4197, 0.25, 0.045], ["Sb", "8d", 0.0754, 0.0087, 0.826]], "relaxed_in": "r²SCAN", "before_relaxation": {"source": "a calculated one from the Materials Project", "space_group": "Pnma", "cell": {"a": 7.402, "b": 8.77, "c": 10.766}, "sites": [["Hf", "4c", 0.0271, 0.25, 0.0105], ["Hf", "4c", 0.1929, 0.25, 0.2759], ["Hf", "4c", 0.3649, 0.25, 0.7837], ["Hf", "8d", 0.1967, 0.057, 0.563], ["Sb", "4c", 0.4184, 0.25, 0.0442], ["Sb", "8d", 0.0764, 0.0076, 0.8264]]}}, "notes_on_the_results": {"notes": ["The crystal lies 20 meV per atom above another structure of this formula, one built by analogy with a form of Hf₅Si₂Sb, in space group I4/mcm. That structure has a formation energy of −0.557 eV per atom and 21.7 Å³ per atom, and is listed with 16 atoms in its primitive cell. On its own mesh of k-points, that structure's gap is zero in r²SCAN.", "The relaxed crystal is itself among the listed phases, one from the Materials Project, and the Materials Project or the COD lists a sample in its space group.", "No lower state came from starting with parallel or opposed spins."]}, "run_times": {"relaxation_and_ground_state": ["The learned potential PET-MAD, first guess at the structure, which DFT may not use (32 atoms): 13 s on 4 vCPUs (Intel Xeon).", "r²SCAN single point, 13 runs: from 13 s (32 atoms, 48 k-points, light settings) to 2.0 min (64 atoms, 24 k-points, spin-polarised, light settings) on 16 vCPUs, summing to 9.7 min.", "r²SCAN relaxation (32 atoms, 72 k-points, 7 steps): 80 s on 16 vCPUs (Intel Xeon).", "r²SCAN single point with band energies (32 atoms, 72 k-points, bands at 93 k-points): 3.9 min on 16 vCPUs (Intel Xeon).", "r²SCAN single point with density of states (32 atoms, 36 k-points, 288-point k-mesh for the density of states): 82 s on 16 vCPUs (Intel Xeon).", "r²SCAN+SOC single point with density of states (32 atoms, 36 k-points, 288-point k-mesh for the density of states): 2.6 min on 16 vCPUs (AMD EPYC).", "Together these used 5.1 vCPU-hours."]}}